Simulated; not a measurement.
{"formula": "Ba2SnSbAs", "space_group": "P2_1/m", "property": "Seebeck coefficient against doping and temperature", "of": {"carriers": "holes"}, "method": {"name": "Boltzmann equation at a constant relaxation time, on HSE06's bands with spin–orbit coupling, as our own script fitted them to its levels and r²SCAN's", "program": "The DFT code and BoltzTraP2 26.3.1", "known_error": "In our tests on five undoped semimetals at 300 K, it had the wrong sign in two, and missed the measured coefficients by 8 to 79 μV/K, while it gave another, Fe₂VAl, a false gap of about 1 eV. In later tests with the DFT code on ScAs and WSi₂, whose bands overlap by over 1 eV, it had the right signs, and missed their small coefficients by up to 7 μV/K. In our tests on 16 doped crystals with gaps under 1 eV in r²SCAN, it missed 66 measured coefficients by 20 μV/K in the median, and nine in ten by under 70. Our checks add no k-points between the lines that a note describes, so a value can occasionally be off by several times what they show, above all where many bands cross near an edge, as in a supercell."}, "notes": ["The undoped values hang on the gap, and the coefficient above all on the assumption that electrons and holes have the same relaxation time. At 300 K they hold only for a perfect crystal, since a real one's defects can outnumber so few carriers.", "Each mass is that of one parabolic band with as many holes and the same conductivity or Seebeck coefficient. Those are of the holes alone, and count the undoped crystal's own among them.", "The values without an axis are for grains of all orientations side by side. In so low a symmetry the axes are the conductivity's principal ones, which are found anew at each doping and temperature.", "While one sign of carrier conducts, the coefficient depends on how the relaxation time changes with energy, and not on its length. The second set of values has scattering in proportion to the density of states, which in doped crystals missed measurements by more, nearly always falling short, and sometimes had the wrong sign.", "The highest power factor is sought among the dopings of 10¹⁷ to 10²¹ per cm³ that give the coefficient the carriers' own sign, and leave the Fermi level within 0.5 eV of the gap.", "Doping only moves the Fermi level in the static crystal's bands, which is crude at 10²¹ per cm³. Phonon drag and polarons are left out, and whether the crystal can be so doped or so heated isn't calculated."], "caution": "Some of these results are doubtful; see the notes after them.", "values": {"net_doping_per_cm3": [1e+18, 1e+19, 1e+20, 1e+21], "seebeck_coefficient_microvolt_per_K": {"300 K": [449, 262, 103, 18], "600 K": [-103, 276, 168, 33], "900 K": [-142, -11, 196, 49]}, "seebeck_coefficient_with_scattering_by_density_of_states_microvolt_per_K": {"300 K": [376, 207, 60, 12], "600 K": [-267, 74, 120, 26], "900 K": [-208, -182, 114, 34]}, "seebeck_coefficient_by_axis_microvolt_per_K": {"best conducting": {"300 K": [455, 271, 113, 25], "600 K": [-151, 270, 182, 44], "900 K": [-173, -47, 208, 59]}, "second": {"300 K": [452, 262, 104, -7], "600 K": [1, 314, 162, -2], "900 K": [-74, 114, 189, 18]}, "third": {"300 K": [426, 237, 61, 26], "600 K": [-47, 214, 113, 31], "900 K": [-75, -49, 135, 39]}}, "conductivity_over_relaxation_time_1e18_per_ohm_m_s": {"300 K": [0.039, 0.38, 3.5, 22], "600 K": [0.22, 0.38, 3.2, 21], "900 K": [1.0, 0.9, 3.0, 20]}, "conductivity_over_relaxation_time_by_axis_1e18_per_ohm_m_s": {"best conducting": {"300 K": [0.057, 0.57, 5.5, 47], "600 K": [0.43, 0.63, 5.4, 46], "900 K": [2.1, 1.8, 5.3, 44]}, "second": {"300 K": [0.039, 0.38, 3.5, 15], "600 K": [0.15, 0.36, 3.1, 14], "900 K": [0.62, 0.62, 2.8, 13]}, "third": {"300 K": [0.02, 0.19, 1.3, 3.4], "600 K": [0.092, 0.15, 0.97, 3.2], "900 K": [0.37, 0.33, 0.78, 3.0]}}, "undoped_seebeck_coefficient_microvolt_per_K": {"300 K": -293, "600 K": -184, "900 K": -153}, "undoped_seebeck_coefficient_with_scattering_by_density_of_states_microvolt_per_K": {"300 K": -476, "600 K": -278, "900 K": -208}, "undoped_seebeck_coefficient_by_axis_microvolt_per_K": {"best conducting": {"300 K": -365, "600 K": -222, "900 K": -183}, "second": {"300 K": -221, "600 K": -129, "900 K": -94}, "third": {"300 K": -80, "600 K": -79, "900 K": -78}}, "undoped_conductivity_over_relaxation_time_1e18_per_ohm_m_s": {"300 K": 0.0063, "600 K": 0.25, "900 K": 1.1}, "undoped_conductivity_over_relaxation_time_by_axis_1e18_per_ohm_m_s": {"best conducting": {"300 K": 0.012, "600 K": 0.5, "900 K": 2.2}, "second": {"300 K": 0.0042, "600 K": 0.16, "900 K": 0.63}, "third": {"300 K": 0.0027, "600 K": 0.099, "900 K": 0.38}}, "undoped_carriers_of_each_sign_per_cm3": {"300 K": 3.9e+16, "600 K": 1.7e+18, "900 K": 7.9e+18}, "fermi_level_below_the_valence_band_top_eV": {"300 K": [-0.07, -0.01, 0.09, 0.4], "600 K": [-0.16, -0.08, 0.06, 0.39], "900 K": [-0.19, -0.15, 0.02, 0.39]}, "conductivity_mass_in_electron_masses": {"300 K": [0.73, 0.74, 0.82, 1.3], "600 K": [0.83, 0.83, 0.89, 1.3], "900 K": [0.93, 0.93, 0.97, 1.4]}, "seebeck_mass_in_electron_masses": {"300 K": [0.74, 0.75, 0.8, 0.59], "600 K": [0.78, 0.78, 0.78, 0.55], "900 K": [0.76, 0.76, 0.75, 0.55]}, "highest_power_factor_over_relaxation_time_1e10_W_per_m_K2_s": {"300 K": 3.8, "600 K": 9.0, "900 K": 13}, "doping_at_that_power_factor_per_cm3": {"300 K": 7e+19, "600 K": 1e+20, "900 K": 2e+20}, "seebeck_coefficient_at_that_power_factor_microvolt_per_K": {"300 K": 127, "600 K": 152, "900 K": 151}, "gap_of_these_bands_eV": 0.28}, "structure": {"cell": {"a": 7.517, "b": 4.628, "c": 11.567, "beta": 107.7}, "sites": [["Ba", "2e", 0.1732, 0.25, 0.3837], ["Ba", "2e", 0.7651, 0.25, 0.0085], ["Sn", "2e", 0.315, 0.25, 0.7782], ["Sb", "2e", 0.6734, 0.25, 0.3732], ["As", "2e", 0.9818, 0.25, 0.8183]], "relaxed_in": "r²SCAN+rVV10", "starting_structure": "a calculated one from the Alexandria database"}, "ground_state": {"method": "r²SCAN+rVV10", "program": "dft", "energy_above_hull_meV_per_atom": 58, "magnetic_order": "none"}, "notes_on_the_results": {"notes": ["The bands are r²SCAN's, corrected by a fit to HSE06's own levels at 36 k-points. Near the edges the fit misses a point that is left out of it by about 2 meV, on average.", "The bands have a gap of 0.28 eV, against a gap of 0.09 eV in r²SCAN with spin–orbit coupling.", "Within 0.3 eV of their top, the valence bands have maxima at the zone-boundary point k = (0, 0, 0.5) (one valley). Here k is in the reciprocal axes of the conventional cell. Valleys with a barrier of under 15 meV between them count as one. Where two bands cross, the interpolation can make the crossing look like a valley.", "The sums count the calculated bands' states within 1.2 eV of the band edges, with BoltzTraP2's limit on the Fermi function's argument (fd._FD_XMAX) set to 60. For the second set, our script finds the mean squared velocity at each energy in bins of 0.005 meV, on up to eight randomly shifted k-meshes.", "BoltzTraP2 interpolated the bands from 781 k-points that symmetry leaves distinct, and misses further points near the edges by about 1 meV. The crystal's lattice planes lie up to 11.0 Å apart, so each k-point near a band edge was put on a line of 16 across the zone, at right angles to those planes. As a check, the sums were repeated with lines of half as many, and with a Fourier series that is smoother from one line to the next, and on a coarser mesh of the interpolated bands, each time with other random shifts. That changes the given tables of Seebeck coefficients and conductivities by 3% or less, with a coefficient's size taken as at least 86 μV/K and at most 500.", "The undoped crystal's own electrons and holes change the coefficient by 10 μV/K or more up to 10¹⁹ per cm³ at 600 K and up to 10²⁰ at 900 K, and the second set's often at heavier doping and lower temperature too. Those values, of which some even have their sign reversed, hang on the gap, and on giving electrons and holes the same relaxation time.", "The remaining notes are on the crystal's structure and ground state.", "In r²SCAN+rVV10, a gap as narrow as this crystal's is often half the real one, or less."]}, "run_times": {"this_property": ["r²SCAN single point, 2 runs (10 atoms): 10 s (24 k-points) and 20 s (96 k-points) on 4 vCPUs (AMD EPYC).", "r²SCAN single point with band energies (10 atoms, 60 k-points, bands at 92 k-points): 14 s on 16 vCPUs (AMD EPYC).", "r²SCAN single point with band energies (10 atoms, 60 k-points, bands at 10 k-points): 19 s on 4 vCPUs (AMD EPYC).", "r²SCAN+SOC single point with band energies, 7 runs (10 atoms, 48 k-points): from 11 s (bands at 4 k-points) to 73 s (bands at 100 k-points) on 16 vCPUs, summing to 3.9 min.", "Gaussian-process model of a hybrid's correction to the bands, 3 runs: 1 s each on 4 vCPUs (AMD EPYC), summing to 3 s.", "HSE06+SOC single point with band energies, 2 runs (10 atoms, 12 k-points, light settings): 2.2 min (bands at 18 k-points) and 3.4 min (bands at 12 k-points) on 16 vCPUs (Intel Xeon).", "r²SCAN+SOC single point with band energies, 6 runs (10 atoms, 48 k-points): from 49 s to 2.0 min (both of those: bands at 95 k-points) on 16 vCPUs (Intel Xeon), summing to 8.4 min.", "BoltzTraP2, band interpolation and Boltzmann transport, 4 runs (10 atoms, 7 bands): from 21 s to 32 s (both of those: 781 irreducible k-points) on 4 vCPUs, summing to 1.7 min.", "BoltzTraP2, band interpolation and search for valleys (10 atoms, 7 bands, 216 irreducible k-points): 9 s on 4 vCPUs (AMD EPYC).", "Together these used 5.0 vCPU-hours."]}}